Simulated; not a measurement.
{"formula": "Fe4Al2C", "space_group": "I4_1/amd", "property": "magnetic ground state among collinear orders", "method": {"name": "r²SCAN", "program": "dft", "known_error": "On metals of V to Ni other than oxides and halides in our tests, it told rightly whether a magnet has a net moment or is an antiferromagnet in 82 of 96, made strong magnets' net moments 14% too large on average, and gave moments to 13 of 22 that have no magnetic order. Its competing phases and elements may have used any of our builds. Put on one zero, their energies agreed within 0.13 meV per atom in nine of ten, but about one magnetic run in fifty ended in another state."}, "notes": ["The moments are spins alone, and a site's is that within a sphere whose radius is about 0.4 of its atom's shortest bond.", "A label such as Fe1 counts that element's sites, in the structure's order.", "The polarisation is averaged over about 0.1 eV.", "Moments that are too large can reverse the polarisation's sign, as they do in iron.", "r²SCAN puts the magnetic metals Cr, Fe and Co too low in energy beside many of their compounds, so one that has been made can seem unstable, most of all where that element is among its competing phases.", "In our tests r²SCAN made most magnetic metals' net moments too large, a few by over half. A weak moment can be several times too large, and even a large one may not be real."], "caution": "Some of these results are doubtful; see the notes after them.", "values": {"magnetic_order": "ferrimagnetic", "kind_of_order_is_decided_in_this_method": false, "net_moment_μB_per_formula_unit": 1.95, "magnetisation_T": 0.29, "site_moments_μB": {"Fe1": {"from": -2.14, "to": 1.66}, "Fe2": [2.23, 2.16, 2.01], "Al": [-0.01, -0.07], "C": [-0.02, -0.07]}, "spin_polarisation_at_fermi_level_percent": 22, "list_of_orders": [{"order": "the ground state's order (spins opposed in none of the Fe2–Fe2 pairs at 2.46 Å, 3/4 of the Fe1–Fe2 pairs at 2.68 Å and half of the Fe1–Fe1 pairs at 2.70 Å)", "energy_meV_per_magnetic_atom": -38}, {"order": "spins opposed in none of the Fe2–Fe2 pairs at 2.46 Å, half of the Fe1–Fe2 pairs at 2.68 Å and all of the Fe1–Fe1 pairs at 2.70 Å", "energy_meV_per_magnetic_atom": -37}, {"order": "spins opposed in none of the Fe2–Fe2 pairs at 2.46 Å, all of the Fe1–Fe2 pairs at 2.68 Å and all of the Fe1–Fe1 pairs at 2.70 Å", "energy_meV_per_magnetic_atom": -35}, {"order": "parallel spins", "energy_meV_per_magnetic_atom": 0}, {"order": "spins opposed in all of the Fe2–Fe2 pairs at 2.46 Å, all of the Fe1–Fe2 pairs at 2.68 Å and all of the Fe1–Fe1 pairs at 2.70 Å", "energy_meV_per_magnetic_atom": 96}]}, "structure": {"origin_choice": 2, "cell": {"a": 3.831, "c": 21.593}, "sites": [["Fe", "8e", 0, 0.25, 0.1238], ["Fe", "8e", 0, 0.25, 0.7852], ["Al", "8e", 0, 0.25, 0.2947], ["C", "4a", 0, 0.75, 0.125]], "relaxed_in": "r²SCAN", "starting_structure": "a calculated one, made by putting other elements into a structure from the Materials Project or the Crystallography Open Database and relaxing it with the learned potential PET-OMat"}, "ground_state": {"method": "r²SCAN", "program": "dft", "energy_above_hull_meV_per_atom": 123}, "notes_on_the_results": {"notes": ["By their coarse meshes of k-points, the list's energies can be several meV off.", "The magnetic order is undecided, since the lowest states are too close to rank with confidence. One of them has a net moment of 3.7 μB per formula unit, and the values are for another. Spins are parallel out to 2.45 Å, and opposed in 3/4 of the Fe1–Fe2 pairs at 2.71 Å and in half of the Fe1–Fe1 pairs at 2.71 Å.", "This is the lowest state found from 54 collinear starts. The list's distances and energies, per Fe, are from rougher runs with fewer k-points, on the structure relaxed from parallel spins. With the two compared states relaxed and with the full k-points, this state lies 44 meV per Fe below parallel spins. The list leaves out further states, from −34 up.", "In its magnetic order, a distortion strains the crystal by up to 0.5% and shifts atoms by up to 0.04 Å, which is averaged out in the structure that is given."]}}